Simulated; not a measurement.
{"formula": "TaPd6Cu", "space_group": "P4/mmm", "property": "orbital make-up of the electronic states", "method": {"name": "r²SCAN, with Löwdin's projections of the states", "program": "our DFT code", "known_error": "In our tests on 61 crystals, our DFT code and VASP agreed within 0.05 eV on a centre and 1 point on a share nine times in ten, but another choice of orbitals often changes a share by 10 to 60% of itself, and typically moves a centre by 0.1 eV, or by 0.3 for an early metal's d and 0.7 for a metal's p."}, "notes": ["Our DFT code projects the states on free atoms' orbitals, made orthogonal by Löwdin's method, and our own script averages over energy, so counts and shares are approximate.", "A shell's centre is the mean energy of the middle 80% of its filled states, over all its element's atoms, and its marks are the means around their 10% and 90% points. Its count includes its share of the bonds, so a formally empty shell has one too.", "Energies are from the Fermi level, and states are counted down to −12 eV, or −17 for Ta 5d. A shell may have gaps between its marks, so its centre is a mean and needn't be a level. Weight in a distant band can pull a mark far out, and the centre too.", "Densities of states are of both spins, and are converged to about 5%, except beside narrow peaks and in dips. Those at the Fermi level are averaged over about 0.1 eV, so beside a steep edge they take in its tail.", "The rest of the states lies in shells that aren't named, such as most elements' outer s, or in no orbital, as between the atoms. Most metals' empty p shells aren't projected on, so their neighbours' counts and shares take in part of that weight.", "These states are calculated without spin–orbit coupling, which would split Ta 5d."], "caution": "The crystal's structure or ground state is in some doubt; see the notes after the results.", "values": {"filled_shells": {"Ta 5d": {"electrons_per_atom": 3.6, "centre_eV": -3.4, "lower_mark_eV": -5.4, "upper_mark_eV": -0.8}, "Pd 4d": {"electrons_per_atom": 9.3, "centre_eV": -2.94, "lower_mark_eV": -5.0, "upper_mark_eV": -0.8}, "Cu 3d": {"electrons_per_atom": 9.8, "centre_eV": -1.91, "lower_mark_eV": -3.4, "upper_mark_eV": -0.9}}, "states_at_the_fermi_level_per_eV_per_atom": 0.67, "mean_states_per_eV_per_atom_in_ranges_from_the_fermi_level": {"−1.5 to 0 eV": 1.38, "−0.3 to 0 eV": 0.91, "0 to 0.3 eV": 0.4, "0 to 1.5 eV": 0.35}, "shares_at_the_fermi_level_percent": {"Pd 4d": 67, "Ta 5d": 11, "Cu 3d": 7, "the rest": 16}, "states_at_the_fermi_level_per_eV_per_atom_of_its_element": {"Ta 5d": 0.57, "Pd 4d": 0.6, "Cu 3d": 0.35}}, "structure": {"cell": {"a": 3.904, "c": 7.73}, "sites": [["Ta", "1a", 0, 0, 0], ["Pd", "1c", 0.5, 0.5, 0], ["Pd", "1d", 0.5, 0.5, 0.5], ["Pd", "4i", 0, 0.5, 0.2478], ["Cu", "1b", 0, 0, 0.5]], "relaxed_in": "r²SCAN", "starting_structure": "a calculated one from the Alexandria database"}, "ground_state": {"method": "r²SCAN", "program": "our DFT code", "energy_above_hull_meV_per_atom": 5, "magnetic_order": "none"}, "notes_on_the_results": {"notes": ["Within 1.5 eV of the Fermi level the density of states, per eV and atom and averaged over about 0.1 eV, is highest (1.96) at −1.15 eV. Within 1.5 eV of the Fermi level it is lowest (0.12) at +0.70 eV.", "The remaining notes are on the crystal's structure and ground state.", "The crystal lies 5 meV per atom above another structure of this formula, one built by analogy with a form of TiPd₆Cu, in space group P4/mmm too but with its atoms arranged differently."]}, "run_times": {"this_property": ["Our DFT code, r²SCAN single point with density of states (8 atoms, 405 k-points, 2,601-point k-mesh for the density of states): 17 s on 16 vCPUs (AMD EPYC)."]}}